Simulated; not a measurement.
{"formula": "In4AsP3", "space_group": "P-43m", "property": "point defect", "of": {"defect": "As vacancy"}, "method": {"name": "HSE06 supercell at one k-point, with the atoms relaxed from where r²SCAN+rVV10 left them after a search in PBEsol, and corrected for its size, with r²SCAN+rVV10's changes of energy in a larger supercell of 96 atoms", "program": "VASP 6.6.1, with our DFT code for the band gap and the permittivities, and pydefect 0.10.1 for the correction", "known_error": "This sort of defect wasn't checked systematically, but donors' levels deeper than 0.1 eV were 0.3 eV from measured ones on average, and anion vacancies' 0.5 eV; those tests had no larger supercell and no relaxation in the hybrid."}, "notes": ["Charges from +1 to −5 were calculated, in a supercell of 48 atoms whose images lie 10.3 Å apart. There, at one mean-value k-point, away from Γ, VASP relaxed 21 defect structures with PBEsol, and then, with r²SCAN+rVV10, the best at each charge that the defect held. A relaxation stops, often at its first step in the second functional, once it is predicted to gain under 4 meV more in the first or 8 meV in the second, and that gain is counted. One that runs out of steps may have up to 50 meV left. The size correction (after Kumagai and Oba) uses a static permittivity of 13.1."], "caution": "The crystal's structure or ground state is in some doubt; see the notes after the results.", "structure": {"cell": {"a": 5.934}, "sites": [["In", "4e", 0.2539, 0.2539, 0.2539], ["As", "1a", 0, 0, 0], ["P", "3c", 0, 0.5, 0.5]], "relaxed_in": "r²SCAN+rVV10", "starting_structure": "an ordered model of a disordered alloy, made by putting other elements into a structure from the Materials Project or the Crystallography Open Database and relaxing it with the learned potential PET-OMat"}, "values": {"host_band_gap_eV": 1.14, "stable_charges": [1, -1], "further_charges_may_be_stable": true, "transition_levels": [{"charges": "+1/-1", "above_valence_band_eV": 0.92, "below_conduction_band_eV": 0.22}]}, "ground_state": {"method": "r²SCAN+rVV10", "program": "our DFT code", "energy_above_hull_meV_per_atom": 4, "magnetic_order": "none"}, "notes_on_the_results": {"notes": ["VASP then relaxed the perfect cell and seven of the defect's structures in HSE06, on the same lattice but without dispersion forces. The perfect cell's atoms hardly moved. The valence-band top is the perfect cell's highest level, moved by r²SCAN's step from its k-point to the true top, and the gap of 1.1 eV is HSE06's by our DFT code.", "With r²SCAN+rVV10, VASP also relaxed the states that are stable or nearly so in a larger supercell, of 96 atoms whose images lie 14.5 Å apart, and corrected them likewise. That changed their energies by −0.17 eV at +1, −0.09 eV at 0 and −0.01 eV at −1. HSE06 wasn't run in that cell, and its energies at those charges are given the same changes.", "As the Fermi level rises through the gap, the defect's charge goes from +1 to −1. (+1/−1) lies 0.92 eV above the valence-band top and 0.22 eV below the conduction-band bottom. It takes more than one electron at once, but there the charge 0 lies 0.09 eV higher, so near that a negative U isn't shown.", "Counting from the valence-band top, the study from r²SCAN+rVV10's energies, in the same gap, has (+1/−1) at 0.78 eV.", "At a charge of −1, its 4 nearest In (at first 2.61 Å away) move about 0.4 Å inwards. At a charge of +1, its 4 nearest In (at first 2.61 Å away) move about 0.15 Å inwards.", "The defect's own relaxation in HSE06 gained 0.01 eV at +1, 0.01 eV at 0, 0.00 eV at −1, 0.00 eV at −2, 0.01 eV at −3, 0.01 eV at −4 and 0.01 eV at −5.", "The following capture's numbers are only for information, and aren't settled, since one of its two states isn't counted as stable. At a charge of −1 the defect can capture a hole from the valence-band top, which frees 0.83 eV. The atoms then move, by 5.0 amu^½ Å in mass-weighted distance, and give 0.34 eV to phonons, so the emission peaks at 0.49 eV. Of that relaxation, 0.03 eV is the correction for the cell's size, mostly for the ions' polarisation beyond it. The motion and its forces are only those within the cell. By the forces that set off that motion, the phonons' mean energy is 17 meV, and so the Huang–Rhys factor is 20. That makes the band 0.18 eV wide at half its height in the cold, and 0.32 eV at 300 K. The two states' parabolas cross 0.18 eV up, which is the classical barrier to capture without light. Any error in HSE06's gap passes into these energies. This capture is at the level (0/−1), 0.83 eV above the valence-band top and 0.31 eV below the conduction-band bottom. That isn't among the levels above, since the state at a charge of 0 misses being stable by 0.09 eV where it comes nearest. In that state, with one unpaired electron and 48% of the atoms' spin on four In, its 4 nearest In (at first 2.61 Å away) move about 0.3 Å inwards.", "The remaining notes are on the crystal's structure and ground state.", "At its size, the gap in r²SCAN+rVV10 is typically 20 to 40% too narrow, by our tests, and can be under half the real one."]}, "run_times": {"this_property": ["Our DFT code, r²SCAN single point, 2 runs (8 atoms): 5 s (54 k-points) and 9 s (256 k-points) on 4 vCPUs (AMD EPYC).", "Our DFT code, r²SCAN single point with band energies, 3 runs (8 atoms): from 7 s (108 k-points, bands at 3 k-points) to 14 s (108 k-points, bands at 51 k-points) on 4 vCPUs (AMD EPYC), summing to 28 s.", "Our DFT code, HSE06 single point (8 atoms, 5×5×5 k-mesh): 20 s on 16 vCPUs (AMD EPYC).", "Our DFT code, r²SCAN DFPT Γ-point phonons, permittivity and Born charges with their ground state (8 atoms, 108 k-points, further k-points of its own for the field's response): 34 s on 16 vCPUs (AMD EPYC).", "pydefect, finite-size charge corrections, 33 runs: 2 to 3 s each on 4 vCPUs, summing to 71 s.", "Its runs, timed or not, include those on the perfect crystal, and the semilocal search for the defect's structures."]}}